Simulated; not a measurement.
{"formula": "Li3RaP2", "space_group": "C2/m", "property": "spin–orbit splittings at the band edges", "method": {"name": "r²SCAN with spin–orbit coupling", "program": "dft", "known_error": "In our tests on 11 semiconductors with no atom heavier than tellurium, r²SCAN's split-off energies were typically 5% under the measured ones (in Carrier and Wei, arXiv:cond-mat/0403409), while its gaps are usually too narrow, and its spin splittings have had only one test against measurement (Sakano et al., arXiv:1205.3005)."}, "notes": ["The bands, and so the gap, were made self-consistent with spin–orbit coupling, with no atom moved.", "The crystal has an inversion, which with time reversal keeps every level twofold, so no band's spins are split.", "Coordinates of k are in the reciprocal axes of the conventional cell.", "The remaining notes are on the crystal's structure and ground state.", "Nearly all the compounds of Ra from which the hull is built are copies of like elements' compounds, so a missing competing phase is likelier than usual."], "structure": {"cell": {"a": 15.565, "b": 4.41, "c": 7.798, "beta": 113.03}, "sites": [["Li", "4i", 0.0226, 0, 0.3419], ["Li", "4i", 0.3205, 0, 0.5528], ["Li", "4i", 0.4016, 0, 0.315], ["Ra", "4i", 0.1558, 0, 0.0885], ["P", "4i", 0.1677, 0, 0.6414], ["P", "4i", 0.4844, 0, 0.8448]], "relaxed_in": "r²SCAN", "starting_structure": "a guess, made by putting other elements into another crystal's structure, with its cell estimated from like compounds, by learned potentials and a fit to DFT's volumes"}, "values": {"r²SCAN_gap_without_the_coupling_eV": 0.77, "r²SCAN_gap_with_the_coupling_eV": 0.76, "valence_top_at": "near k = (0.34, 0, −0.46)", "conduction_bottom_at": "near k = (0.99, 0.48, −0.5)", "valence_spin_splitting_meV": 0, "valence_spin_splitting_coefficient_α_eV_Å": 0, "conduction_spin_splitting_meV": 0, "conduction_spin_splitting_coefficient_α_eV_Å": 0}, "ground_state": {"method": "r²SCAN", "program": "dft", "energy_above_hull_meV_per_atom": 5, "magnetic_order": "none"}, "notes_on_the_results": {"notes": ["Without the coupling, neither edge is a threefold level that lies clear of the other bands, so no split-off energy is given.", "The remaining notes are on the crystal's structure and ground state.", "At its size, the gap in r²SCAN is typically 20 to 40% too narrow, by our tests, and can be under half the real one."]}, "run_times": {"this_property": ["r²SCAN+SOC single point with band energies (12 atoms, 72 k-points, with a search for the band edges over many further k-points): 6.5 min on 16 vCPUs (Intel Xeon)."]}}